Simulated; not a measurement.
{"formula": "Cs2NaYF6", "space_group": "Fm-3m", "property": "orbital make-up of the electronic states", "method": {"name": "r²SCAN, with Löwdin's projections of the states", "program": "our DFT code", "known_error": "In our tests on 61 crystals, our DFT code and VASP agreed within 0.05 eV on a centre and 1 point on a share nine times in ten, but another choice of orbitals often changes a share by 10 to 60% of itself, and typically moves a centre by 0.1 eV, or by 0.3 for an early metal's d and 0.7 for a metal's p."}, "notes": ["Our DFT code projects the states on free atoms' orbitals, made orthogonal by Löwdin's method, and our own script averages over energy, so counts and shares are approximate.", "A shell's centre is the mean energy of the middle 80% of its filled states, over all its element's atoms, and its marks are the means around their 10% and 90% points. Its count includes its share of the bonds, so a formally empty shell has one too.", "What a shell has below the lowest energy that is counted, as in the 2s bands of N, O and F, is left out, so its count can be short.", "Energies are from the valence-band top, and states are counted down to −12 eV, or −17 for Cs 5p. A shell may have gaps between its marks, so its centre is a mean and needn't be a level. Weight in a distant band can pull a mark far out, and the centre too.", "The shares of the highest filled and the lowest empty state are means over any states that are degenerate with them. Those within 0.3 eV can differ, since a flatter band nearby can outweigh that state.", "The empty d shell of Cs isn't projected on, so the other atoms' shares take in part of that weight.", "The d shell of Y is wide enough to take in part of the neighbours' states, so its weight in the filled states can be too high.", "These states are calculated without spin–orbit coupling, which would split Cs 5p.", "The remaining notes are on the crystal's structure and ground state.", "The gap of a halide in r²SCAN is typically 25 to 35% too narrow, by our tests."], "caution": "Some of these results are doubtful; see the notes after them.", "values": {"filled_shells": {"Cs 5p": {"electrons_per_atom": 5.9, "centre_eV": -4.16, "lower_mark_eV": -4.4, "upper_mark_eV": -2.9}, "Y 4d": {"electrons_per_atom": 1.0, "centre_eV": -1.33, "lower_mark_eV": -3.6, "upper_mark_eV": -0.7}, "F 2p": {"electrons_per_atom": 5.7, "centre_eV": -0.58, "lower_mark_eV": -1.4, "upper_mark_eV": -0.1}}, "shares_within_0.3_eV_of_the_valence_band_top_percent": {"F 2p": 97, "the rest": 3}, "shares_within_0.3_eV_of_the_conduction_band_bottom_percent": {"F 2p": 1, "the rest": 99}, "shares_of_the_highest_filled_state_percent": {"F 2p": 100}, "shares_of_the_lowest_empty_state_percent": {"the rest": 100}}, "structure": {"cell": {"a": 9.025}, "sites": [["Cs", "8c", 0.25, 0.25, 0.25], ["Na", "4a", 0, 0, 0], ["Y", "4b", 0.5, 0.5, 0.5], ["F", "24e", 0.2589, 0, 0]], "relaxed_in": "r²SCAN", "starting_structure": "a calculated one from the Materials Project"}, "ground_state": {"method": "r²SCAN", "program": "our DFT code", "energy_above_hull_meV_per_atom": 0, "magnetic_order": "none"}, "notes_on_the_results": {"notes": ["The highest energy at which Cs 5p holds most of the states is −3.83 eV, and the next band begins 2.00 eV above that.", "The rest of the states lies in shells that aren't named, such as most elements' outer s, or in no orbital, as between the atoms. At the conduction-band bottom it is so large that the named shells are a poor description. Most metals' empty p shells aren't projected on, so their neighbours' counts and shares take in part of that weight."]}, "run_times": {"this_property": ["Our DFT code, r²SCAN single point with density of states (10 atoms, 5×5×5 k-mesh, 11×11×11 k-mesh for the density of states): 6 s on 16 vCPUs (AMD EPYC)."]}}